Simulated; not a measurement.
{"formula": "PdSnBi", "space_group": "F-43m", "property": "Mössbauer parameters", "of": {"nucleus": "119Sn"}, "method": {"name": "r²SCAN+rVV10", "program": "dft", "known_error": "In our tests its isomer shifts missed 27 measured ones by 0.12 mm/s on average, and its splittings were typically a quarter off, and too large for tin(II)."}, "notes": ["The parameters are for atoms at rest. Velocities are for the γ ray of 23.87 keV.", "The isomer shift is against CaSnO₃ or SnO₂, from the density at the nucleus by a straight line that is fitted to the measured shifts of 27 sites. How well it ranks similar crystals hasn't been tested.", "The values leave out spin–orbit coupling."], "structure": {"cell": {"a": 6.635}, "sites": [["Pd", "4a", 0, 0, 0], ["Sn", "4c", 0.25, 0.25, 0.25], ["Bi", "4d", 0.75, 0.75, 0.75]], "relaxed_in": "r²SCAN+rVV10", "starting_structure": "a calculated one from the Alexandria database"}, "values": {"sites": {"Sn": {"isomer_shift_mm_per_s": 2.45, "quadrupole_splitting_mm_per_s": 0}}}, "ground_state": {"method": "r²SCAN+rVV10", "program": "dft", "energy_above_hull_meV_per_atom": 125, "magnetic_order": "none"}, "notes_on_the_results": {"notes": ["By Löwdin's projections, Sn's valence shell holds 1.61 s and 2.48 p electrons. These counts move charge from anions to cations, so they compare only between sites with like neighbours, and to about 0.03 electron. In a few test crystals an s electron was worth about +3.6 mm/s of shift, and a p electron −0.4."]}, "run_times": {"this_property": ["r²SCAN+rVV10 single point with electric field gradients, 2 runs (3 atoms): 14 s (5,488 k-points) and 27 s (24×24×24 k-mesh) on 4 vCPUs (AMD EPYC).", "r²SCAN+rVV10 single point (3 atoms, 14×14×14 k-mesh): 10 s on 4 vCPUs (AMD EPYC).", "Together these used 3.4 vCPU-minutes."]}}